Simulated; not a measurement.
{"subject": "Diffusion of Ru along the coincidence interface of Mo(110) with Si-terminated 3C-SiC(111)", "series": ["Solutes and the host's own atoms diffusing along the coincidence interface of Mo(110) with Si-terminated 3C-SiC(111), in which the moving element changes", "Diffusion of Ru along interfaces of Mo (bcc), in which the liner or cap changes"], "method": "Plane-wave PAW r²SCAN, at a cutoff of 450 eV, with no spin–orbit coupling, zero-point energy, tunnelling or entropy. The periodic cell has 150 sites and one defect, 8.2 Å from its images. Its size is fixed, as are the atoms at its second interface, 13.0 Å away through the Mo and 10.1 Å on the other side. The perfect crystal's cell has 128 sites, and meshes that are about as dense. A learned potential proposed the defect's forms and the hops between them, some of several atoms at once, from 4.5 Å into the Mo, where heights are negative, to 1.0 Å beyond the interface. The guest wasn't tried on the sites of the SiC or inside that, where it may lie lower. An optimiser of ours then relaxed on r²SCAN's forces the forms that might be lowest, and the forms and saddles of the lowest routes, aiming at 0.03 eV/Å, on 5 k-points and with a Gaussian smearing of 0.25 eV. Those runs had no spin. It passed by those of the host's hops that the potential, corrected by the case's DFT results, put about 0.3 eV or more under their route's top. For some lesser hop it found only a path that stays under the route's top, and no saddle. Hops in which atoms pass from site to site in a ring round the cell were left out. Each relaxed hop was traced from end to end, in steps that move no atom by more than about 1 Å, so a short one may have no points but its ends and its top. No frequencies were calculated. Each energy is a single point on 30 k-points, with a search for lower electronic states, extrapolated from a smearing of 0.15 eV. There the program solves a few k-points and interpolates to the rest, and the search's trials take a coarser mesh. The other methods are such single points on r²SCAN's deciding structures, on 30 k-points, scaled to their own volume of Mo: PBEsol (390 eV, lengths × 0.9932) and RPBE (390 eV, lengths × 1.008). Lengths, charges and moments are r²SCAN's. A route is a chain of hops that carries Ru on without end, at least partly along the named direction, and its migration barrier is its highest point over that defect's lowest form. A guest and its vacancy or extra atom travel together, within about half the cell's width, so routes on which they part are left out. Each activation energy counts from the lowest state in its own cell, so where the interface binds the mover it can have a higher one than the crystal and still carry more. An activation energy adds the cost of forming that defect from the lowest state of Ru in the same cell, with the host's atoms taken from or given to the perfect crystal.", "known_errors": "In random cases without a gap, a second search, twice as hard and on another potential, changed the easiest direction's value by 0.03 eV on average (2% of the mean value), and by over 0.1 eV in 4 of 32, and the other direction's by 0.02 eV on average (1% of the mean value), and by over 0.1 eV in 3 of 32. In tests, mostly of metals' grain boundaries, a new search in a cell of about twice the area changed the easiest direction's value by 0.15 eV on average (8% of the mean value), and by over 0.1 eV in 7 of 12, and the other direction's by 0.13 eV on average (6% of the mean value), and by over 0.1 eV in 3 of 11. One ordered boundary or interface at 0 K isn't a real one, which is more disordered and has many routes.", "lab_check": "This sort missed its lab check, of activation energies along wires' interfaces. Differences between liners or caps were off by 0.39 eV, or 128% of their measured size. Real liners and caps are often amorphous, and ours are crystals.", "clean_interface": {"method": "r²SCAN", "surface_cells_of_wire_and_partner": [6, 5], "angle_between_their_shortest_lattice_vectors_deg": 19.5, "wire_strain_percent": 0, "partner_principal_strains_percent": [2.3, 0.2], "wire_thickness_A": 13.0, "partner_thickness_A": 10.2, "wire_atoms_in_a_full_layer": 12, "wire_atoms_added_at_the_interface": -2, "wires_outer_layers": [{"atoms": 10, "spacing_from_the_partners_first_layer_A": 1.9}], "pairs_across_the_interface": {"Mo-C": {"shortest_A": 2.52, "within_2.76_A": {"pairs_per_nm2": 11.9, "mean_A": 2.53}}, "Mo-Si": {"shortest_A": 2.52, "within_3.18_A": {"pairs_per_nm2": 35.6, "mean_A": 2.62}}}, "work_of_separation_J_m2": 4.15, "parted_face": "The faces keep the interface's own arrangement or number of atoms, so they aren't both perfect.", "work_of_adhesion_against_a_perfect_face_J_m2": 3.71, "work_of_parting_one_layer_within_the_wire_J_m2": 5.89, "found_by": "learned potentials' searches over translations and the number of the wire's atoms, with the lowest forms relaxed in r²SCAN. The orientation and termination were chosen, and the interface was kept sharp."}, "doubts": ["Some of these results are doubtful; see the notes after them."], "in_the_perfect_crystal": [{"defect": "Ru on a site", "searched": {"PET-MAD": {"starts": 5, "forms": 1}, "r²SCAN": {"forms": 1}}, "forms": [{"form": "A", "Ru": {"neighbours_A": {"Mo": [2.74, 2.74, 2.74, 2.74, 2.74, 2.74, 2.74, 2.75, 3.12, 3.12, 3.12, 3.12, 3.12, 3.12]}, "next_atom_beyond_those_A": 4.45, "Voronoi_volume_A3": 15.7, "from_the_nearest_Mo_site_A": 0.0, "Bader_charge_e": -0.86}, "over_the_lowest_form_eV": {"r²SCAN": 0.0}}], "lowest_form_over_the_lowest_state_of_Ru_here_eV": {"r²SCAN": 0.0, "PBEsol": 0.0, "RPBE": 0.0}}, {"defect": "Ru in place of Mo, with one Mo vacancy", "searched": {"PET-MAD": {"starts": 25, "forms": 5, "paths": 10}, "r²SCAN": {"forms": 2, "paths": 2, "further_tops_looked_at": 1}}, "forms": [{"form": "A", "Ru": {"neighbours_A": {"Mo": [2.69, 2.71, 2.72, 2.72, 2.73, 2.73, 2.73, 3.11, 3.12, 3.12, 3.13, 3.13, 3.13]}, "next_atom_beyond_those_A": 4.44, "Voronoi_volume_A3": 17.0, "from_the_nearest_Mo_site_A": 0.01, "Bader_charge_e": -0.82}, "emptiest_Mo_site_before_it_was_emptied": {"neighbours_A": {"Mo": [2.73, 2.73, 2.73, 2.73, 2.73, 2.73, 2.73, 2.73, 3.15, 3.15, 3.15, 3.15, 3.15, 3.15]}, "next_atom_beyond_those_A": 4.46, "Voronoi_volume_A3": 15.6}, "nearest_atom_to_that_site_now_A": 2.69, "Ru_to_that_A": 2.74, "over_the_lowest_form_eV": {"r²SCAN": 0.0}}, {"form": "B", "Ru": {"neighbours_A": {"Mo": [2.69, 2.69, 2.7, 2.7, 2.77, 2.77, 2.77, 2.77, 3.12, 3.12, 3.12, 3.12, 3.18]}, "next_atom_beyond_those_A": 4.39, "Voronoi_volume_A3": 15.9, "from_the_nearest_Mo_site_A": 0.05, "Bader_charge_e": -0.93}, "emptiest_Mo_site_before_it_was_emptied": {"neighbours_A": {"Mo": [2.73, 2.73, 2.73, 2.73, 2.73, 2.73, 2.73, 2.73, 3.15, 3.15, 3.15, 3.15, 3.15, 3.15]}, "next_atom_beyond_those_A": 4.46, "Voronoi_volume_A3": 15.6}, "nearest_atom_to_that_site_now_A": 2.7, "Ru_to_that_A": 3.1, "over_the_lowest_form_eV": {"r²SCAN": 0.2}}], "lowest_form_over_the_lowest_state_of_Ru_here_eV": {"r²SCAN": 2.68, "PBEsol": 2.62, "RPBE": 2.41}, "main_hops": [{"hop": 1, "between_forms": ["A", "A"], "atoms_that_move_A": [["Ru", 2.75]], "Ru_at_the_top": {"neighbours_A": {"Mo": [2.65, 2.65, 2.65, 2.65, 2.65, 2.65]}, "next_atom_beyond_those_A": 3.34, "Voronoi_volume_A3": 19.0, "Bader_charge_e": -0.61}, "top_over_its_two_ends_eV": {"r²SCAN": [1.16, 1.16]}, "top_over_the_lowest_form_eV": {"r²SCAN": 1.16}}, {"hop": 2, "between_forms": ["A", "B"], "atoms_that_move_A": [["Mo", 2.67]], "Mo_at_the_top": {"neighbours_A": {"Mo": [2.62, 2.63, 2.68, 2.69, 2.72], "Ru": [2.64]}, "next_atom_beyond_those_A": 3.24, "Voronoi_volume_A3": 19.2, "Bader_charge_e": 0.22}, "top_over_its_two_ends_eV": {"r²SCAN": [1.24, 1.05]}, "top_over_the_lowest_form_eV": {"r²SCAN": 1.24}}], "lowest_route_in_any_direction": {"hops_in_a_repeat": 5, "repeat_A": 2.74, "highest_hop": 2, "migration_barrier_eV": {"r²SCAN": 1.24, "PBEsol": 1.13, "RPBE": 1.09}}}, {"defect": "Ru as an interstitial, or on a site beside an interstitial Mo atom", "not_calculated": "The learned potential put this defect's forms, and any routes that it found, over 1 eV above another's."}], "at_the_interface": [{"defect": "Ru on a site", "searched": {"PET-MAD": {"starts": 27, "forms": 11}, "r²SCAN": {"forms": 6}}, "forms": [{"form": "A", "Ru": {"height_A": -0.86, "neighbours_A": {"Mo": [2.43, 2.81, 3.02, 3.03], "Si": [2.5, 2.53, 2.57], "C": [2.52]}, "next_atom_beyond_those_A": 3.12, "Voronoi_volume_A3": 16.1, "from_the_nearest_Mo_site_A": 0.13, "Bader_charge_e": -0.61}, "over_the_lowest_form_eV": {"r²SCAN": 0.0}}, {"form": "B", "Ru": {"height_A": -0.8, "neighbours_A": {"C": [2.42], "Si": [2.46, 2.48, 2.52], "Mo": [2.66, 2.71, 2.98, 3.02]}, "next_atom_beyond_those_A": 3.09, "Voronoi_volume_A3": 16.1, "from_the_nearest_Mo_site_A": 0.16, "Bader_charge_e": -0.63}, "over_the_lowest_form_eV": {"r²SCAN": 0.02}}, {"form": "C", "Ru": {"height_A": -3.29, "neighbours_A": {"Mo": [2.4, 2.63, 2.67, 2.68, 2.69, 2.76, 2.8, 3.03, 3.07, 3.14]}, "next_atom_beyond_those_A": 3.18, "Voronoi_volume_A3": 15.8, "from_the_nearest_Mo_site_A": 0.1, "Bader_charge_e": -0.85}, "over_the_lowest_form_eV": {"r²SCAN": 0.07}}], "lowest_form_over_the_lowest_state_of_Ru_here_eV": {"r²SCAN": 0.0, "PBEsol": 0.0, "RPBE": 0.0}}, {"defect": "Ru in place of Mo, with one Mo vacancy", "searched": {"PET-MAD": {"starts": 249, "forms": 241, "paths": 797}, "r²SCAN": {"forms": 48, "paths": 26, "further_tops_looked_at": 29}}, "forms": [{"form": "A", "Ru": {"height_A": -0.81, "neighbours_A": {"C": [2.42], "Si": [2.48, 2.49, 2.54], "Mo": [2.6, 2.75, 3.0, 3.03]}, "next_atom_beyond_those_A": 3.07, "Voronoi_volume_A3": 16.1, "from_the_nearest_Mo_site_A": 0.16, "Bader_charge_e": -0.62}, "emptiest_Mo_site_before_it_was_emptied": {"height_A": -0.94, "neighbours_A": {"Mo": [2.45, 2.75, 3.0, 3.02, 3.05], "Si": [2.52, 2.62, 2.75], "C": [2.53]}, "next_atom_beyond_those_A": 3.13, "Voronoi_volume_A3": 16.7}, "nearest_atom_to_that_site_now_A": 2.22, "Ru_to_that_A": 5.38, "over_the_lowest_form_eV": {"r²SCAN": 0.0}}, {"form": "B", "Ru": {"height_A": -0.91, "neighbours_A": {"Mo": [2.46], "Si": [2.5, 2.53, 2.62], "C": [2.51]}, "next_atom_beyond_those_A": 2.95, "Voronoi_volume_A3": 16.6, "from_the_nearest_Mo_site_A": 0.09, "Bader_charge_e": -0.58}, "emptiest_Mo_site_before_it_was_emptied": {"height_A": -0.94, "neighbours_A": {"Mo": [2.45, 2.75, 3.0, 3.02, 3.05], "Si": [2.52, 2.62, 2.75], "C": [2.53]}, "next_atom_beyond_those_A": 3.13, "Voronoi_volume_A3": 16.7}, "nearest_atom_to_that_site_now_A": 2.23, "Ru_to_that_A": 2.99, "over_the_lowest_form_eV": {"r²SCAN": 0.02}}, {"form": "C", "Ru": {"height_A": -0.9, "neighbours_A": {"Mo": [2.39, 2.77], "Si": [2.46, 2.58, 2.66], "C": [2.53]}, "next_atom_beyond_those_A": 3.03, "Voronoi_volume_A3": 16.3, "from_the_nearest_Mo_site_A": 0.11, "Bader_charge_e": -0.58}, "emptiest_Mo_site_before_it_was_emptied": {"height_A": -0.94, "neighbours_A": {"Mo": [2.45, 2.75, 3.0, 3.02, 3.05], "Si": [2.52, 2.62, 2.75], "C": [2.53]}, "next_atom_beyond_those_A": 3.13, "Voronoi_volume_A3": 16.7}, "nearest_atom_to_that_site_now_A": 2.21, "Ru_to_that_A": 5.42, "over_the_lowest_form_eV": {"r²SCAN": 0.03}}, {"form": "D", "Ru": {"height_A": -3.33, "neighbours_A": {"Mo": [2.37, 2.62, 2.64, 2.67, 2.69, 2.74, 2.83, 3.02, 3.08, 3.08, 3.14]}, "next_atom_beyond_those_A": 3.52, "Voronoi_volume_A3": 15.6, "from_the_nearest_Mo_site_A": 0.19, "Bader_charge_e": -0.88}, "emptiest_Mo_site_before_it_was_emptied": {"height_A": -0.94, "neighbours_A": {"Mo": [2.45, 2.75, 3.0, 3.02, 3.05], "Si": [2.52, 2.62, 2.75], "C": [2.53]}, "next_atom_beyond_those_A": 3.13, "Voronoi_volume_A3": 16.7}, "nearest_atom_to_that_site_now_A": 2.18, "Ru_to_that_A": 5.35, "over_the_lowest_form_eV": {"r²SCAN": 0.04}}, {"form": "E", "Ru": {"height_A": -3.18, "neighbours_A": {"Mo": [2.65, 2.66, 2.67, 2.69, 2.71, 2.74, 2.81, 2.83, 3.03, 3.06, 3.08, 3.19, 3.22]}, "next_atom_beyond_those_A": 3.95, "Voronoi_volume_A3": 15.6, "from_the_nearest_Mo_site_A": 0.08, "Bader_charge_e": -0.83}, "emptiest_Mo_site_before_it_was_emptied": {"height_A": -0.94, "neighbours_A": {"Mo": [2.45, 2.75, 3.0, 3.02, 3.05], "Si": [2.52, 2.62, 2.75], "C": [2.53]}, "next_atom_beyond_those_A": 3.13, "Voronoi_volume_A3": 16.7}, "nearest_atom_to_that_site_now_A": 2.21, "Ru_to_that_A": 5.44, "over_the_lowest_form_eV": {"r²SCAN": 0.24}}, {"form": "F", "Ru": {"height_A": -0.85, "neighbours_A": {"C": [2.44], "Si": [2.45, 2.51, 2.56], "Mo": [2.49]}, "next_atom_beyond_those_A": 2.98, "Voronoi_volume_A3": 16.5, "from_the_nearest_Mo_site_A": 0.26, "Bader_charge_e": -0.63}, "emptiest_Mo_site_before_it_was_emptied": {"height_A": -0.95, "neighbours_A": {"C": [2.52], "Si": [2.58, 2.63, 2.64], "Mo": [2.61, 2.63]}, "next_atom_beyond_those_A": 2.96, "Voronoi_volume_A3": 16.7}, "nearest_atom_to_that_site_now_A": 2.45, "Ru_to_that_A": 3.16, "over_the_lowest_form_eV": {"r²SCAN": 0.47}}, {"form": "G", "Ru": {"height_A": -0.82, "neighbours_A": {"C": [2.4], "Si": [2.45, 2.47, 2.53], "Mo": [2.63, 2.72, 2.95]}, "next_atom_beyond_those_A": 3.07, "Voronoi_volume_A3": 16.7, "from_the_nearest_Mo_site_A": 0.13, "Bader_charge_e": -0.6}, "emptiest_Mo_site_before_it_was_emptied": {"height_A": -0.97, "neighbours_A": {"Mo": [2.5, 2.96, 2.99, 3.0, 3.05, 3.09, 3.16, 3.18, 3.19, 3.21], "C": [2.54], "Si": [2.55, 2.62, 2.72]}, "next_atom_beyond_those_A": 3.91, "Voronoi_volume_A3": 16.4}, "nearest_atom_to_that_site_now_A": 2.23, "Ru_to_that_A": 2.98, "over_the_lowest_form_eV": {"r²SCAN": 0.59}}, {"form": "H", "Ru": {"height_A": -3.16, "neighbours_A": {"Mo": [2.63, 2.64, 2.69, 2.7, 2.76, 2.82, 2.86, 2.95, 3.07, 3.2, 3.22, 3.23]}, "next_atom_beyond_those_A": 4.0, "Voronoi_volume_A3": 17.6, "from_the_nearest_Mo_site_A": 0.09, "Bader_charge_e": -0.74}, "emptiest_Mo_site_before_it_was_emptied": {"height_A": -3.16, "neighbours_A": {"Mo": [2.61, 2.66, 2.68, 2.75, 2.75, 2.76, 2.78, 2.87, 3.09, 3.13, 3.16, 3.18, 3.21]}, "next_atom_beyond_those_A": 4.12, "Voronoi_volume_A3": 15.9}, "nearest_atom_to_that_site_now_A": 2.42, "Ru_to_that_A": 2.58, "over_the_lowest_form_eV": {"r²SCAN": 2.14}}], "lowest_form_over_the_lowest_state_of_Ru_here_eV": {"r²SCAN": 0.98, "PBEsol": 1.11, "RPBE": 0.95}, "main_hops": [{"hop": 1, "between_forms": ["one that isn't listed", "one that isn't listed"], "atoms_that_move_A": [["Mo", 2.22], ["Mo", 2.13]], "Mo_at_the_top": {"height_A": -3.04, "neighbours_A": {"Mo": [2.52, 2.67, 2.68, 2.69, 2.78, 2.81, 2.83]}, "next_atom_beyond_those_A": 3.13, "Voronoi_volume_A3": 18.2, "Bader_charge_e": 0.1}, "top_over_the_lowest_form_eV": {"r²SCAN": 2.17}}, {"hop": 2, "between_forms": ["one that isn't listed", "one that isn't listed"], "atoms_that_move_A": [["Mo", 3.61]], "Mo_at_the_top": {"height_A": -1.29, "neighbours_A": {"Mo": [2.35, 2.52, 2.74], "Si": [2.52], "Ru": [2.63]}, "next_atom_beyond_those_A": 3.14, "Voronoi_volume_A3": 18.9, "Bader_charge_e": 0.28}, "top_over_the_lowest_form_eV": {"r²SCAN": 2.18}}, {"hop": 3, "between_forms": ["G", "F"], "atoms_that_move_A": [["Ru", 3.17]], "Ru_at_the_top": {"height_A": -1.22, "neighbours_A": {"Mo": [2.33], "Si": [2.4]}, "next_atom_beyond_those_A": 2.71, "Voronoi_volume_A3": 18.8, "Bader_charge_e": -0.6}, "top_over_its_two_ends_eV": {"r²SCAN": [1.63, 1.75]}, "top_over_the_lowest_form_eV": {"r²SCAN": 2.22}}, {"hop": 4, "between_forms": ["C", "D"], "atoms_that_move_A": [["Ru", 2.55], ["Mo", 2.21]], "Ru_at_the_top": {"height_A": -2.04, "neighbours_A": {"Mo": [2.23, 2.56, 2.6, 2.63, 2.72, 2.74]}, "next_atom_beyond_those_A": 3.24, "Voronoi_volume_A3": 17.1, "Bader_charge_e": -0.61}, "top_over_its_two_ends_eV": {"r²SCAN": [2.39, 2.39]}, "top_over_the_lowest_form_eV": {"r²SCAN": 2.42}}, {"hop": 5, "between_forms": ["one that isn't listed", "one that isn't listed"], "atoms_that_move_A": [["Mo", 2.3], ["Mo", 2.15]], "Mo_at_the_top": {"height_A": -3.06, "neighbours_A": {"Mo": [2.55, 2.62, 2.65, 2.72, 2.77, 2.78, 2.82]}, "next_atom_beyond_those_A": 3.21, "Voronoi_volume_A3": 18.1, "Bader_charge_e": 0.13}, "top_over_the_lowest_form_eV": {"r²SCAN": 2.47}}, {"hop": 6, "between_forms": ["H", "E"], "atoms_that_move_A": [["Mo", 2.32], ["Mo", 2.14]], "Mo_at_the_top": {"height_A": -3.06, "neighbours_A": {"Mo": [2.52, 2.65, 2.72, 2.73, 2.76, 2.76, 2.83]}, "next_atom_beyond_those_A": 3.21, "Voronoi_volume_A3": 18.4, "Bader_charge_e": 0.14}, "top_over_its_two_ends_eV": {"r²SCAN": [0.38, 2.28]}, "top_over_the_lowest_form_eV": {"r²SCAN": 2.52}}], "lowest_route_along_[-111]": {"hops_in_a_repeat": 15, "repeat_A": {"[-111]": 5.46, "[1-12]": 0.0}, "highest_hop": 3, "migration_barrier_eV": {"r²SCAN": 2.22, "PBEsol": 2.32, "RPBE": 2.06}}, "lowest_route_along_[1-12]": {"hops_in_a_repeat": 28, "repeat_A": {"[-111]": 2.73, "[1-12]": 7.72}, "highest_hop": 6, "migration_barrier_eV": {"r²SCAN": 2.52, "PBEsol": 2.32, "RPBE": 2.16}}}, {"defect": "Ru as an interstitial, or on a site beside an interstitial Mo atom", "searched": {"PET-MAD": {"starts": 272, "forms": 79, "paths": 940}, "r²SCAN": {"forms": 16, "paths": 10, "further_tops_looked_at": 16}}, "forms": [{"form": "A", "Ru": {"height_A": -1.37, "neighbours_A": {"Si": [2.34], "Mo": [2.47, 2.49, 2.57, 2.57, 2.58, 2.8, 3.02]}, "next_atom_beyond_those_A": 3.35, "Voronoi_volume_A3": 14.8, "from_the_nearest_Mo_site_A": 1.52, "Bader_charge_e": -1.0}, "host_atoms_well_off_their_sites": 1, "over_the_lowest_form_eV": {"r²SCAN": 0.0}}, {"form": "B", "Ru": {"height_A": -1.24, "neighbours_A": {"Mo": [2.43, 2.49, 2.56, 2.67, 2.67, 2.91], "Si": [2.64, 2.81, 2.84]}, "next_atom_beyond_those_A": 3.08, "Voronoi_volume_A3": 14.7, "from_the_nearest_Mo_site_A": 1.74, "Bader_charge_e": -0.77}, "host_atoms_well_off_their_sites": 1, "over_the_lowest_form_eV": {"r²SCAN": 0.17}}, {"form": "C", "Ru": {"height_A": -1.22, "neighbours_A": {"Mo": [2.46, 2.51, 2.53, 2.61, 2.72, 2.98, 3.1], "Si": [2.57, 2.75, 2.95]}, "next_atom_beyond_those_A": 3.28, "Voronoi_volume_A3": 14.9, "from_the_nearest_Mo_site_A": 1.4, "Bader_charge_e": -0.77}, "host_atoms_well_off_their_sites": 2, "over_the_lowest_form_eV": {"r²SCAN": 0.38}}, {"form": "D", "Ru": {"height_A": -1.24, "neighbours_A": {"Si": [2.47, 2.82], "Mo": [2.52, 2.55, 2.58, 2.64, 2.78, 2.82, 3.02]}, "next_atom_beyond_those_A": 3.15, "Voronoi_volume_A3": 15.1, "from_the_nearest_Mo_site_A": 1.14, "Bader_charge_e": -0.79}, "Mo_atom_farthest_off_a_site": {"height_A": -1.35, "neighbours_A": {"Si": [2.44], "Mo": [2.51, 2.52, 2.63, 2.65], "Ru": [2.58]}, "next_atom_beyond_those_A": 2.94, "Voronoi_volume_A3": 15.6, "from_the_nearest_Mo_site_A": 1.5}, "Ru_to_that_A": 2.58, "host_atoms_well_off_their_sites": 2, "over_the_lowest_form_eV": {"r²SCAN": 0.65}}, {"form": "E", "Ru": {"height_A": -1.31, "neighbours_A": {"Si": [2.37], "Mo": [2.53, 2.56, 2.68, 2.74, 2.76, 2.85, 2.89]}, "next_atom_beyond_those_A": 3.13, "Voronoi_volume_A3": 16.0, "from_the_nearest_Mo_site_A": 1.22, "Bader_charge_e": -0.83}, "Mo_atom_farthest_off_a_site": {"height_A": -1.28, "neighbours_A": {"Mo": [2.56, 2.58, 2.66, 2.66, 2.73, 2.94, 3.1, 3.18], "Si": [2.72, 2.74], "Ru": [2.89]}, "next_atom_beyond_those_A": 3.23, "Voronoi_volume_A3": 15.3, "from_the_nearest_Mo_site_A": 1.41}, "Ru_to_that_A": 2.89, "host_atoms_well_off_their_sites": 3, "over_the_lowest_form_eV": {"r²SCAN": 0.86}}, {"form": "F", "Ru": {"height_A": -0.8, "neighbours_A": {"C": [2.45], "Si": [2.47, 2.49, 2.63], "Mo": [2.72, 2.75, 2.79, 2.93, 2.95, 3.0]}, "next_atom_beyond_those_A": 3.12, "Voronoi_volume_A3": 15.6, "from_the_nearest_Mo_site_A": 0.16, "Bader_charge_e": -0.63}, "Mo_atom_farthest_off_a_site": {"height_A": -1.29, "neighbours_A": {"Mo": [2.52, 2.53, 2.56, 2.6, 2.71, 2.96, 3.09], "Si": [2.66, 2.82, 3.0]}, "next_atom_beyond_those_A": 3.2, "Voronoi_volume_A3": 15.3, "from_the_nearest_Mo_site_A": 1.42}, "Ru_to_that_A": 5.23, "host_atoms_well_off_their_sites": 3, "over_the_lowest_form_eV": {"r²SCAN": 1.26}}], "lowest_form_over_the_lowest_state_of_Ru_here_eV": {"r²SCAN": 0.88, "PBEsol": 1.08, "RPBE": 0.9}, "main_hops": [{"hop": 1, "between_forms": ["D", "E"], "atoms_that_move_A": [["Ru", 1.84], ["Mo", 1.17]], "Ru_at_the_top": {"height_A": -1.08, "neighbours_A": {"Si": [2.39, 2.81], "Mo": [2.62, 2.64, 2.66, 2.67, 2.72], "C": [2.82]}, "next_atom_beyond_those_A": 3.17, "Voronoi_volume_A3": 15.9, "Bader_charge_e": -0.72}, "top_over_its_two_ends_eV": {"r²SCAN": [0.44, 0.23]}, "top_over_the_lowest_form_eV": {"r²SCAN": 1.08}}, {"hop": 2, "between_forms": ["E", "C"], "atoms_that_move_A": [["Mo", 2.48], ["Mo", 1.77], ["Mo", 1.68]], "Mo_at_the_top": {"height_A": -1.04, "neighbours_A": {"Ru": [2.4], "Mo": [2.4, 2.66, 2.83, 2.94], "Si": [2.47, 2.83, 2.98], "C": [2.75]}, "next_atom_beyond_those_A": 3.15, "Voronoi_volume_A3": 15.6, "Bader_charge_e": 0.29}, "top_over_its_two_ends_eV": {"r²SCAN": [0.81, 1.28]}, "top_over_the_lowest_form_eV": {"r²SCAN": 1.66}}, {"hop": 3, "between_forms": ["F", "B"], "atoms_that_move_A": [["Mo", 2.76], ["Mo", 2.39], ["Ru", 1.79], ["Mo", 1.43], ["Mo", 1.29], ["Mo", 1.16]], "Ru_at_the_top": {"height_A": -1.13, "neighbours_A": {"Mo": [2.39, 2.58, 2.61, 2.65, 2.77, 2.86], "Si": [2.4, 2.86], "C": [2.93]}, "next_atom_beyond_those_A": 3.09, "Voronoi_volume_A3": 15.1, "Bader_charge_e": -0.71}, "top_over_its_two_ends_eV": {"r²SCAN": [0.97, 2.05]}, "top_over_the_lowest_form_eV": {"r²SCAN": 2.22}}], "lowest_route_along_[-111]": {"hops_in_a_repeat": 5, "repeat_A": {"[-111]": 5.46, "[1-12]": 0.0}, "highest_hop": 2, "migration_barrier_eV": {"r²SCAN": 1.66, "PBEsol": 1.66, "RPBE": 1.57}}, "lowest_route_along_[1-12]": {"hops_in_a_repeat": 6, "repeat_A": {"[-111]": 2.73, "[1-12]": 7.72}, "highest_hop": 3, "migration_barrier_eV": {"r²SCAN": 2.22, "PBEsol": 2.13, "RPBE": 2.04}}}], "result": {"in the perfect crystal": {"carried_in_r²SCAN_by": "Ru in place of Mo, with one Mo vacancy", "activation_energy_eV": {"r²SCAN": 3.93, "PBEsol": 3.76, "RPBE": 3.5}}, "along [-111]": {"carried_in_r²SCAN_by": "Ru as an interstitial, or on a site beside an interstitial Mo atom", "activation_energy_eV": {"r²SCAN": 2.55, "PBEsol": 2.74, "RPBE": 2.47}}, "along [1-12]": {"carried_in_r²SCAN_by": "Ru as an interstitial, or on a site beside an interstitial Mo atom", "activation_energy_eV": {"r²SCAN": 3.11, "PBEsol": 3.21, "RPBE": 2.94}}, "segregation_energy_eV_negative_if_bound": {"r²SCAN": -0.71, "PBEsol": -0.66, "RPBE": -0.67}, "easiest_top_over_the_lowest_state_in_the_perfect_crystal_eV": {"r²SCAN": 1.84, "PBEsol": 2.07, "RPBE": 1.79}, "easiest_direction_less_the_perfect_crystal_eV": {"r²SCAN": -1.38, "PBEsol": -1.02, "RPBE": -1.03}, "agreement": "The methods agree on the sign. In r²SCAN, PBEsol and RPBE the activation energy is lower along the interface. They span 0.36 eV, or 26% of the largest.", "with_the_segregation_energy_counted": {"about": "That difference plus the segregation energy is the change in the activation energy of the flux of Ru, while it's dilute and in equilibrium with the perfect crystal. A strongly bound one soon fills its sites, and then gains less.", "easiest_direction_less_the_perfect_crystal_eV": {"r²SCAN": -2.09, "PBEsol": -1.68, "RPBE": -1.71}, "agreement": "The methods agree on the sign. In r²SCAN, PBEsol and RPBE that flux has a lower activation energy along the interface. They span 0.41 eV, or 20% of the largest."}, "log10_rates": {"about": "The common logarithm of (kT/h) exp(−E/kT), per second, with that activation energy as E. The prefactor is assumed, and entropies and correlation are left out, so it may be off by a few powers of ten.", "at_100_C": {"easiest direction": {"r²SCAN": -21.5, "PBEsol": -24.1, "RPBE": -20.5, "spread": 3.6}, "perfect crystal": {"r²SCAN": -40.2, "PBEsol": -37.9, "RPBE": -34.4, "spread": 5.8}}, "at_400_C": {"easiest direction": {"r²SCAN": -5.9, "PBEsol": -7.4, "RPBE": -5.3, "spread": 2.1}, "perfect crystal": {"r²SCAN": -16.3, "PBEsol": -15.0, "RPBE": -13.1, "spread": 3.2}}}}, "structures": {"of": "Ru as an interstitial, or on a site beside an interstitial Mo atom, at the interface, relaxed in r²SCAN", "cell_A": [[-2.7286, 7.7175, 0.0], [-10.9142, 0.0, 0.0], [0.1092, -0.5503, 23.1472]], "interface_at_z_A": 11.57, "symbols": "Si Si Si Si Si Si Si Si Si Si C C C C C C C C C C Mo Mo Mo Mo Mo Mo Mo Mo Mo Mo Mo Mo Si Si Si Si Si Si Si Si Si Si C C C C C C C C C C Si Si Si Si Si Si Si Si Si Si C C C C C C C C C C Si Si Si Si Si Si Si Si Si Si C C C C C C C C C C Mo Mo Mo Mo Mo Mo Mo Mo Mo Mo Mo Mo Mo Mo Mo Mo Mo Mo Mo Mo Mo Mo Mo Mo Mo Mo Mo Mo Mo Mo Mo Mo Mo Mo Mo Mo Mo Mo Mo Mo Mo Mo Mo Mo Mo Mo Mo Mo Mo Mo Mo Mo Mo Mo Mo Mo Mo Mo Ru", "lowest_form_A": [[2.73, -4.57, 20.08], [2.73, -1.49, 20.02], [5.46, -6.15, 20.09], [5.44, -3.02, 20.08], [8.15, -7.68, 20.03], [8.19, -4.57, 20.08], [8.18, -1.49, 20.02], [10.92, -6.15, 20.09], [10.9, -3.02, 20.08], [2.69, -7.68, 20.03], [3.64, -3.02, 20.58], [6.36, -7.69, 20.55], [6.38, -4.57, 20.77], [6.39, -1.48, 20.67], [9.07, -6.13, 20.8], [9.09, -3.02, 20.58], [11.82, -7.69, 20.55], [11.84, -4.57, 20.77], [0.93, -1.48, 20.67], [3.62, -6.13, 20.8], [1.3, -2.69, 22.59], [3.32, -7.82, 22.62], [2.3, -5.28, 22.69], [4.06, -2.7, 22.7], [6.01, -7.83, 22.69], [5.06, -5.27, 22.64], [6.76, -2.69, 22.59], [8.78, -7.82, 22.62], [7.76, -5.28, 22.69], [9.51, -2.7, 22.7], [11.47, -7.83, 22.69], [10.52, -5.27, 22.64], [2.77, -7.72, 12.58], [2.71, -4.65, 12.58], [2.74, -1.53, 12.58], [5.48, -6.2, 12.59], [5.44, -3.1, 12.51], [8.22, -7.73, 12.6], [8.17, -4.65, 12.55], [8.16, -1.6, 12.57], [10.92, -6.23, 12.57], [10.93, -3.1, 12.53], [3.66, -6.18, 13.2], [3.64, -3.1, 13.16], [6.41, -7.72, 13.2], [6.37, -4.64, 13.18], [6.37, -1.57, 13.2], [9.12, -6.18, 13.16], [9.11, -3.12, 13.17], [11.84, -7.77, 13.16], [11.82, -4.66, 13.19], [0.93, -1.55, 13.2], [0.93, -1.54, 15.08], [3.65, -6.16, 15.08], [3.64, -3.08, 15.06], [6.38, -7.71, 15.08], [6.37, -4.62, 15.06], [6.37, -1.55, 15.07], [9.1, -6.16, 15.06], [9.1, -3.09, 15.06], [11.84, -7.73, 15.06], [11.83, -4.64, 15.07], [4.57, -7.7, 15.67], [4.55, -4.61, 15.67], [4.56, -1.54, 15.67], [7.29, -6.16, 15.67], [7.29, -3.09, 15.66], [10.02, -7.71, 15.65], [10.01, -4.62, 15.68], [10.02, -1.55, 15.66], [12.74, -6.18, 15.67], [1.83, -3.09, 15.66], [1.82, -3.07, 17.56], [4.56, -7.69, 17.56], [4.54, -4.6, 17.58], [4.55, -1.53, 17.56], [7.27, -6.14, 17.57], [7.28, -3.07, 17.56], [10.01, -7.69, 17.55], [10.0, -4.6, 17.58], [10.01, -1.53, 17.56], [12.73, -6.16, 17.57], [2.73, -1.52, 18.12], [5.45, -6.13, 18.18], [5.48, -3.06, 18.18], [8.21, -7.69, 18.15], [8.18, -4.61, 18.18], [8.19, -1.52, 18.12], [10.91, -6.14, 18.18], [10.94, -3.07, 18.17], [2.75, -7.69, 18.15], [2.73, -4.62, 18.18], [11.27, -3.4, 1.69], [10.39, -0.83, 1.71], [12.21, -5.97, 1.67], [3.08, -3.42, 1.66], [2.17, -0.85, 1.7], [4.02, -5.99, 1.71], [5.81, -3.41, 1.7], [4.93, -0.83, 1.71], [6.76, -5.97, 1.67], [8.53, -3.42, 1.66], [7.62, -0.85, 1.7], [9.48, -5.99, 1.71], [10.35, -4.68, 3.89], [9.44, -2.1, 3.9], [11.26, -7.26, 3.91], [2.17, -4.68, 3.9], [1.27, -2.11, 3.89], [3.07, -7.24, 3.89], [4.9, -4.68, 3.9], [3.99, -2.1, 3.92], [5.8, -7.26, 3.93], [7.62, -4.69, 3.9], [6.72, -2.11, 3.91], [8.53, -7.26, 3.9], [9.41, -5.97, 6.12], [8.53, -3.39, 6.09], [7.61, -0.8, 6.11], [12.15, -5.94, 6.11], [11.24, -3.38, 6.09], [10.33, -0.79, 6.12], [3.95, -5.93, 6.13], [3.08, -3.37, 6.11], [2.15, -0.77, 6.08], [6.7, -5.95, 6.12], [5.78, -3.38, 6.12], [4.88, -0.81, 6.13], [8.46, -7.27, 8.41], [7.64, -4.69, 8.34], [6.72, -2.17, 8.32], [11.16, -7.19, 8.38], [9.42, -2.05, 8.31], [2.96, -7.16, 8.38], [2.14, -4.57, 8.32], [1.3, -2.03, 8.17], [5.72, -7.17, 8.39], [4.84, -4.64, 8.36], [3.99, -2.01, 8.42], [8.59, -3.15, 10.49], [3.54, -3.22, 10.62], [6.21, -1.48, 10.61], [1.32, -0.98, 10.49], [6.6, -7.74, 10.67], [12.11, -8.09, 10.61], [9.2, -6.11, 10.58], [3.84, -6.04, 10.58], [6.3, -4.66, 10.61], [12.14, -5.44, 10.5], [10.28, -4.68, 8.27], [11.14, -3.19, 10.2]], "top_of_the_easiest_route_A": [[2.73, -4.57, 20.08], [2.73, -1.49, 20.02], [5.46, -6.15, 20.09], [5.44, -3.02, 20.08], [8.15, -7.68, 20.03], [8.19, -4.57, 20.08], [8.18, -1.49, 20.02], [10.92, -6.15, 20.09], [10.9, -3.02, 20.08], [2.69, -7.68, 20.03], [3.64, -3.02, 20.58], [6.36, -7.69, 20.55], [6.38, -4.57, 20.77], [6.39, -1.48, 20.67], [9.07, -6.13, 20.8], [9.09, -3.02, 20.58], [11.82, -7.69, 20.55], [11.84, -4.57, 20.77], [0.93, -1.48, 20.67], [3.62, -6.13, 20.8], [1.3, -2.69, 22.59], [3.32, -7.82, 22.62], [2.3, -5.28, 22.69], [4.06, -2.7, 22.7], [6.01, -7.83, 22.69], [5.06, -5.27, 22.64], [6.76, -2.69, 22.59], [8.78, -7.82, 22.62], [7.76, -5.28, 22.69], [9.51, -2.7, 22.7], [11.47, -7.83, 22.69], [10.52, -5.27, 22.64], [2.59, -7.67, 12.55], [2.64, -4.58, 12.52], [2.66, -1.47, 12.64], [5.37, -6.1, 12.54], [5.33, -3.02, 12.62], [8.09, -7.61, 12.63], [8.05, -4.47, 12.6], [8.08, -1.39, 12.53], [10.8, -6.07, 12.59], [10.83, -2.94, 12.48], [3.54, -6.12, 13.14], [3.55, -3.04, 13.22], [6.29, -7.63, 13.22], [6.26, -4.55, 13.21], [6.27, -1.45, 13.19], [8.98, -6.04, 13.19], [9.01, -2.94, 13.14], [11.71, -7.61, 13.24], [11.73, -4.53, 13.13], [0.83, -1.45, 13.22], [0.84, -1.47, 15.08], [3.56, -6.11, 15.04], [3.57, -3.03, 15.09], [6.3, -7.64, 15.1], [6.29, -4.56, 15.09], [6.3, -1.47, 15.08], [9.01, -6.08, 15.08], [9.04, -2.99, 15.04], [11.74, -7.63, 15.1], [11.75, -4.55, 15.04], [4.49, -7.64, 15.67], [4.48, -4.57, 15.68], [4.49, -1.48, 15.68], [7.21, -6.1, 15.69], [7.22, -3.02, 15.65], [9.93, -7.63, 15.67], [9.94, -4.54, 15.66], [9.95, -1.46, 15.68], [12.67, -6.09, 15.67], [1.76, -3.03, 15.67], [1.78, -3.03, 17.56], [4.51, -7.65, 17.56], [4.5, -4.57, 17.58], [4.51, -1.49, 17.57], [7.23, -6.11, 17.58], [7.24, -3.03, 17.55], [9.96, -7.65, 17.56], [9.96, -4.56, 17.57], [9.96, -1.48, 17.57], [12.69, -6.1, 17.57], [2.69, -1.49, 18.12], [5.41, -6.1, 18.19], [5.44, -3.03, 18.17], [8.17, -7.65, 18.16], [8.15, -4.58, 18.18], [8.15, -1.48, 18.12], [10.87, -6.1, 18.18], [10.9, -3.03, 18.18], [2.71, -7.65, 18.15], [2.69, -4.58, 18.19], [11.3, -3.44, 1.69], [10.42, -0.86, 1.7], [12.24, -6.0, 1.66], [3.11, -3.45, 1.66], [2.2, -0.88, 1.7], [4.06, -6.02, 1.7], [5.84, -3.43, 1.7], [4.96, -0.86, 1.71], [6.79, -6.0, 1.68], [8.56, -3.46, 1.66], [7.65, -0.88, 1.7], [9.5, -6.02, 1.7], [10.41, -4.74, 3.89], [9.5, -2.17, 3.9], [11.32, -7.32, 3.9], [2.24, -4.74, 3.89], [1.34, -2.18, 3.88], [3.14, -7.31, 3.88], [4.96, -4.73, 3.9], [4.05, -2.15, 3.92], [5.87, -7.32, 3.92], [7.68, -4.74, 3.91], [6.78, -2.18, 3.9], [8.59, -7.31, 3.91], [9.49, -6.04, 6.13], [8.62, -3.49, 6.13], [7.68, -0.9, 6.07], [12.25, -6.02, 6.05], [11.33, -3.5, 6.09], [10.47, -0.93, 6.05], [4.06, -6.01, 6.09], [3.17, -3.46, 6.12], [2.25, -0.9, 6.09], [6.79, -6.02, 6.12], [5.87, -3.45, 6.15], [4.98, -0.89, 6.14], [8.54, -7.34, 8.44], [7.72, -4.74, 8.41], [6.88, -2.19, 8.43], [11.39, -7.37, 8.07], [10.44, -4.86, 8.44], [9.58, -2.23, 8.29], [3.17, -7.32, 8.22], [2.3, -4.8, 8.37], [1.36, -2.34, 8.27], [5.79, -7.28, 8.34], [4.97, -4.71, 8.37], [4.11, -2.09, 8.4], [8.79, -3.0, 10.58], [3.53, -3.12, 10.6], [6.03, -1.48, 10.7], [1.4, -1.52, 10.53], [6.5, -7.7, 10.65], [10.76, -7.38, 10.39], [8.74, -5.95, 10.69], [3.75, -6.05, 10.53], [6.24, -4.48, 10.64], [11.75, -4.41, 10.64], [1.99, -8.17, 10.31]]}, "notes_on_the_results": {"doubts": ["For Ru as an interstitial, or on a site beside an interstitial Mo atom, at the interface: its highest hop along [1-12] moves 6 atoms at once, by 10.8 Å in all, in a cell only 8.2 Å wide, so its barrier may depend on that width."]}, "run_times": ["search for forms and paths on the learned potential PET-MAD, 29 runs (127 to 151 atoms): 2 to 2,281 s each on 8 vCPUs (AMD EPYC, AMD EPYC 9755).", "search for forms and paths on the learned potential PET-MAD, 2 runs (149 to 151 atoms): 7,246 to 7,714 s each on 16 vCPUs (AMD EPYC 9755).", "force constants on the learned potential PET-MAD, from which DFT's optimiser starts, 31 runs (149 to 151 atoms): 49 to 389 s each on 8 vCPUs (AMD EPYC 9755).", "r²SCAN relaxations of forms, paths and saddles in the DFT code, 35 runs (149 to 151 atoms): 15 to 264 s each on one H100.", "r²SCAN single point, with a search for lower electronic states, in the DFT code, 31 runs (127 to 151 atoms): 34 to 58 s each on one H100.", "PBEsol stresses of the perfect crystal, for its lattice, in the DFT code (1 atoms): 5 s on 16 vCPUs (AMD EPYC).", "PBEsol single point, with a search for lower electronic states, in the DFT code, 14 runs (127 to 151 atoms): 20 to 31 s each on one H100.", "RPBE stresses of the perfect crystal, for its lattice, in the DFT code (1 atoms): 4 s on 16 vCPUs (AMD EPYC).", "RPBE single point, with a search for lower electronic states, in the DFT code, 14 runs (127 to 151 atoms): 18 to 36 s each on one H100.", "r²SCAN single point, with a search for lower electronic states, in the DFT code (150 atoms): 35 s on one H200.", "PBEsol single point, with a search for lower electronic states, in the DFT code, 2 runs (128 to 150 atoms): 23 to 24 s each on one H200.", "RPBE single point, with a search for lower electronic states, in the DFT code, 2 runs (128 to 150 atoms): 18 to 21 s each on one H200.", "r²SCAN relaxations of forms, paths and saddles in the DFT code, 6 runs (127 to 128 atoms): 231 to 1,369 s each on 8 vCPUs (AMD EPYC 9755).", "r²SCAN single point, with a search for lower electronic states, in the DFT code (128 atoms): 265 s on 16 vCPUs (AMD EPYC)."]}